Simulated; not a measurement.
{"formula": "Sc4NiGe3", "space_group": "Pmm2", "property": "band gap", "method": {"name": "HSE06, without phonons or spin–orbit coupling", "program": "dft", "known_error": "In our tests HSE06 closed several narrow gaps, of up to 0.3 eV, and an optical one of 0.75 eV. A zero can also be false where the real crystal has a lower symmetry."}, "values": {"band_gap_eV": 0.0}, "structure": {"cell": {"a": 3.901, "b": 3.801, "c": 10.025}, "sites": [["Sc", "1a", 0, 0, 0], ["Sc", "1b", 0, 0.5, 0.2894], ["Sc", "1c", 0.5, 0, 0.5175], ["Sc", "1d", 0.5, 0.5, 0.7843], ["Ni", "1a", 0, 0, 0.7296], ["Ge", "1b", 0, 0.5, 0.5712], ["Ge", "1c", 0.5, 0, 0.2388], ["Ge", "1d", 0.5, 0.5, 0.0643]], "relaxed_in": "r²SCAN", "starting_structure": "a guess, made by putting other elements into a known structure and scaling its cell"}, "ground_state": {"method": "r²SCAN", "program": "dft", "energy_above_hull_meV_per_atom": 118, "band_gap_eV": 0.0, "magnetic_order": "none"}, "run_times": {"this_property": ["HSE06 single point with band energies (8 atoms, 147 k-points, bands at 10 k-points): 28 s on 16 vCPUs (AMD EPYC)."]}}